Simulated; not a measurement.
{"formula": "Pd5CuBi2", "space_group": "Pmma", "property": "plasma frequency and Fermi velocity", "method": {"name": "r²SCAN", "program": "The DFT code and BoltzTraP2 26.3.1", "known_error": "In our tests on 28 metals, its plasma frequencies missed the measured ones by 13% in the median and were mostly too high, most of all in the magnets Fe and FeSn, at 1.7 and 2.6 times the measured."}, "notes": ["BoltzTraP2 interpolated the bands from 880 irreducible k-points. The sums over the Fermi surface are at 300 K, without spin–orbit coupling. The plasma frequency is Drude's, unscreened. All electrons are taken to have one mean free path λ, which isn't calculated. Correlations that make electrons heavier are left out."], "values": {"plasma_frequency_eV": 3.69, "rms_fermi_velocity_1e5_m_per_s": 4.15, "resistivity_times_mean_free_path_1e-16_ohm_m2": 17.7, "lowest_plasma_frequency_eV": 3.14, "highest_plasma_frequency_eV": 4.19, "resistivity_times_mean_free_path_along_best_axis_1e-16_ohm_m2": 15.8, "resistivity_times_mean_free_path_along_worst_axis_1e-16_ohm_m2": 22.4}, "structure": {"cell": {"a": 9.408, "b": 5.904, "c": 4.914}, "sites": [["Pd", "2e", 0.25, 0, 0.1296], ["Pd", "4g", 0, 0.2564, 0], ["Pd", "4k", 0.25, 0.256, 0.636], ["Cu", "2d", 0, 0.5, 0.5], ["Bi", "2c", 0, 0, 0.5], ["Bi", "2f", 0.25, 0.5, 0.1309]], "relaxed_in": "r²SCAN", "starting_structure": "a calculated one, made by putting other elements into a structure from the Materials Project or the Crystallography Open Database and relaxing it with the learned potential PET-OMat"}, "ground_state": {"method": "r²SCAN", "program": "dft", "energy_above_hull_meV_per_atom": 49, "magnetic_order": "none"}, "notes_on_the_results": {"notes": ["The plasma frequency is 4.19 eV along c, 3.66 along b and 3.14 along a, with a root mean square of 3.69. On their own k-mesh, these sums have 0.52 states per eV and atom at the Fermi level.", "The resistivity times λ is 15.8 × 10⁻¹⁶ Ω m² along c, 16.2 along b and 22.4 along a, with a harmonic mean of 17.7."]}, "run_times": {"this_property": ["r²SCAN single point with band energies, 8 runs (16 atoms, 180 k-points): from 15 s (bands at 135 k-points) to 81 s (bands at 320 k-points) on 16 vCPUs, summing to 5.1 min.", "BoltzTraP2, band interpolation and Boltzmann transport, 4 runs (16 atoms, 10 bands): from 6 s (135 irreducible k-points) to 10 s (880 irreducible k-points) on 4 vCPUs (AMD EPYC), summing to 29 s.", "Together these used 83 vCPU-minutes."]}}